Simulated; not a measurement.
{"series": "surface segregation, as the strain changes (dopant: Pb; crystal: Ge; face: (001)-2×1; cover: none; in a cell of four dimers)", "what_changes": "the strain", "about": "These values are gathered from the members' own records, and the series may have further members that aren't given here. A pair of members is compared in the methods that have both. The methods disagree on it if two put it in opposite orders, each by more than any stated margin, and it's otherwise too close to tell if one is within that margin. Signs are counted likewise. A percentage is null where the mean size is within the margin. Agreement between methods doesn't show that they're right.", "quantities": [{"quantity": "the segregation energy from a deep layer to the lowest site in the outermost layer of the atoms that it replaces, with any cover left in place, in eV", "methods_and_checks": ["Plane-wave PAW DFT on slabs in the DFT code, with no zero-point terms. The structures were relaxed with r²SCAN+rVV10, and any other method is a single point on those. This sort of step missed our check against measurements. Against 6 measured segregation enthalpies on Si(001) and Ge(001), r²SCAN+rVV10 was off by 0.29 eV on average (53% of their mean size), and too low in 4. On the same structures the error was 0.30 eV (53%) in HSE06-D3(BJ), 0.26 eV (47%) in rev-vdW-DF2, 0.28 eV (51%) in RPBE. Of 9 differences over 0.3 eV between those cases, r²SCAN+rVV10 had the right sign in 8, and was off by 0.39 eV (72%) on average. The references are all one laboratory's, from growth that may not have reached equilibrium, and no compound was checked. RPBE has no dispersion term, so can put a state that dispersion binds, as it does a large adsorbed molecule, far too high. The methods' agreement is therefore also counted without it. "], "members": [{"member": "strained by −3.0% in its plane", "note": "Its own record lists a doubt.", "r²SCAN+rVV10": -1.4, "HSE06-D3(BJ)": -1.3, "rev-vdW-DF2": -1.34, "RPBE": -1.41}, {"member": "none", "note": "Its own record lists a doubt.", "r²SCAN+rVV10": -1.22, "HSE06-D3(BJ)": -1.15, "rev-vdW-DF2": -1.17, "RPBE": -1.24}], "agreement": {"margin": 0.03, "all methods but RPBE": {"on_each_member's_sign": {"agree": 2, "disagree": 0}, "on_each_pair's_order": {"agree": 1, "disagree": 0}}, "all methods": {"on_each_member's_sign": {"agree": 2, "disagree": 0}, "on_each_pair's_order": {"agree": 1, "disagree": 0}}, "HSE06-D3(BJ) against r²SCAN+rVV10": {"on_each_member's_sign": {"agree": 2, "disagree": 0}, "on_each_pair's_order": {"agree": 1, "disagree": 0}, "mean_difference": 0.085, "mean_absolute_difference_as_percent_of_the_mean_size": 6.5, "mean_absolute_difference_in_changes_between_members_as_percent_of_their_mean_size": 16.7}, "rev-vdW-DF2 against r²SCAN+rVV10": {"on_each_member's_sign": {"agree": 2, "disagree": 0}, "on_each_pair's_order": {"agree": 1, "disagree": 0}, "mean_difference": 0.055, "mean_absolute_difference_as_percent_of_the_mean_size": 4.2, "mean_absolute_difference_in_changes_between_members_as_percent_of_their_mean_size": 5.6}, "RPBE against r²SCAN+rVV10": {"on_each_member's_sign": {"agree": 2, "disagree": 0}, "on_each_pair's_order": {"agree": 1, "disagree": 0}, "mean_difference": -0.015, "mean_absolute_difference_as_percent_of_the_mean_size": 1.1, "mean_absolute_difference_in_changes_between_members_as_percent_of_their_mean_size": 5.6}}}, {"quantity": "the segregation energy from a deep layer to the lowest site in the second outermost layer of the atoms that it replaces, with any cover left in place, in eV", "methods_and_checks": ["Plane-wave PAW DFT on slabs in the DFT code, with no zero-point terms. The structures were relaxed with r²SCAN+rVV10, and any other method is a single point on those. This sort of step missed our check against measurements. Against 6 measured segregation enthalpies on Si(001) and Ge(001), r²SCAN+rVV10 was off by 0.29 eV on average (53% of their mean size), and too low in 4. On the same structures the error was 0.30 eV (53%) in HSE06-D3(BJ), 0.26 eV (47%) in rev-vdW-DF2, 0.28 eV (51%) in RPBE. Of 9 differences over 0.3 eV between those cases, r²SCAN+rVV10 had the right sign in 8, and was off by 0.39 eV (72%) on average. The references are all one laboratory's, from growth that may not have reached equilibrium, and no compound was checked. RPBE has no dispersion term, so can put a state that dispersion binds, as it does a large adsorbed molecule, far too high. The methods' agreement is therefore also counted without it. "], "members": [{"member": "strained by −3.0% in its plane", "note": "Its own record lists a doubt.", "r²SCAN+rVV10": -0.59, "HSE06-D3(BJ)": -0.41, "rev-vdW-DF2": -0.68, "RPBE": -0.69}, {"member": "none", "note": "Its own record lists a doubt.", "r²SCAN+rVV10": -0.46, "HSE06-D3(BJ)": -0.35, "rev-vdW-DF2": -0.51, "RPBE": -0.51}], "agreement": {"margin": 0.03, "all methods but RPBE": {"on_each_member's_sign": {"agree": 2, "disagree": 0}, "on_each_pair's_order": {"agree": 1, "disagree": 0}}, "all methods": {"on_each_member's_sign": {"agree": 2, "disagree": 0}, "on_each_pair's_order": {"agree": 1, "disagree": 0}}, "HSE06-D3(BJ) against r²SCAN+rVV10": {"on_each_member's_sign": {"agree": 2, "disagree": 0}, "on_each_pair's_order": {"agree": 1, "disagree": 0}, "mean_difference": 0.145, "mean_absolute_difference_as_percent_of_the_mean_size": 27.6, "mean_absolute_difference_in_changes_between_members_as_percent_of_their_mean_size": 53.8}, "rev-vdW-DF2 against r²SCAN+rVV10": {"on_each_member's_sign": {"agree": 2, "disagree": 0}, "on_each_pair's_order": {"agree": 1, "disagree": 0}, "mean_difference": -0.07, "mean_absolute_difference_as_percent_of_the_mean_size": 13.3, "mean_absolute_difference_in_changes_between_members_as_percent_of_their_mean_size": 30.8}, "RPBE against r²SCAN+rVV10": {"on_each_member's_sign": {"agree": 2, "disagree": 0}, "on_each_pair's_order": {"agree": 1, "disagree": 0}, "mean_difference": -0.075, "mean_absolute_difference_as_percent_of_the_mean_size": 14.3, "mean_absolute_difference_in_changes_between_members_as_percent_of_their_mean_size": 38.5}}}]}